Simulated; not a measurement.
{"formula": "CdSnBr4", "space_group": "C2/m", "property": "relaxed structure and formation energy", "method": {"name": "r²SCAN+rVV10", "program": "dft", "known_error": "On layered crystals in our tests, it missed measured formation enthalpies by 0.08 eV per atom and volumes by 1.9% on average. Its competing phases and elements may have used any of our builds. Put on one zero, their energies agreed within 0.13 meV per atom in nine of ten, but about one magnetic run in fifty ended in another state."}, "notes": ["A learned potential took the relaxation's first steps, and DFT finished it. No distortion of lower symmetry was looked for, except any that an order of spins or orbitals brings, so the crystal may be unstable against one.", "The values with spin–orbit coupling rest on a further run, with no atom moved. All the others leave it out.", "The hull is built from a list of measured and predicted phases of these elements, in the same method. Most of those were relaxed by a learned potential and then loosely by DFT, which in a few left the potential's cell as it was.", "A label such as Br1 counts that element's sites, in the structure's order.", "The formation energy is relative to hcp Cd, grey Sn and solid Br₂.", "Our list of phases has no other structure of this formula, so none was compared.", "The gap of a halide in r²SCAN+rVV10 is typically 25 to 35% too narrow, by our tests."], "structure": {"cell": {"a": 14.435, "b": 4.108, "c": 7.283, "beta": 119.31}, "sites": [["Cd", "2a", 0, 0, 0], ["Sn", "2d", 0, 0.5, 0.5], ["Br", "4i", 0.1295, 0, 0.8174], ["Br", "4i", 0.3745, 0, 0.7269]], "relaxed_in": "r²SCAN+rVV10", "before_relaxation": {"source": "a calculated one, made by putting other elements into a structure from the Materials Project or the Crystallography Open Database and relaxing it with the learned potential PET-OMat", "space_group": "C2/m", "cell": {"a": 15.655, "b": 4.226, "c": 7.407, "beta": 118.02}, "sites": [["Cd", "2a", 0, 0, 0], ["Sn", "2d", 0, 0.5, 0.5], ["Br", "4i", 0.118, 0, 0.8063], ["Br", "4i", 0.3869, 0, 0.737]]}}, "values": {"formation_energy_eV_per_atom": -0.901, "energy_above_hull_meV_per_atom": 39, "cohesive_energy_eV_per_atom": 2.69, "band_gap_eV": 2.41, "gap_is_direct": false, "least_direct_gap_eV": 2.92, "density_g_per_cm3": 4.86, "volume_Å3_per_atom": 31.38, "magnetic_order": "none", "formation_energy_with_spin_orbit_eV_per_atom": -0.892, "band_gap_with_spin_orbit_eV": 2.39, "least_direct_gap_with_spin_orbit_eV": 2.85, "dimensions_of_bonding": 2, "is_polar": false, "nearest_neighbours_Å": {"Cd–Br": 2.77, "Sn–Br": 2.97}, "neighbours": {"Cd": "6 Br (2 at 2.77 and 4 at 2.82 Å) [CdBr₆ octahedron, angles 86 to 94°]", "Sn": "6 Br (4 at 2.97 and 2 at 2.99 Å) [SnBr₆ octahedron, angles 84 to 96°]", "Br1": "1 Cd at 2.77 Å and 2 Sn at 2.97 Å", "Br2": "2 Cd at 2.82 Å and 1 Sn at 2.99 Å"}, "lowest_mixture_of_other_formulas": [{"formula": "CdBr2", "space_group": "P6_3mc", "share_of_atoms": 0.5, "formation_energy_eV_per_atom": -1.048, "structure_is_from": "the Materials Project"}, {"formula": "SnBr2", "space_group": "Pnma", "share_of_atoms": 0.5, "formation_energy_eV_per_atom": -0.832, "structure_is_from": "the Materials Project"}], "energy_above_that_mixture_meV_per_atom": 39}, "notes_on_the_results": {"notes": ["Through its 6 Br, Cd shares edges with 2 Cd and 4 Sn. Through its 6 Br, Sn shares edges with 4 Cd and 2 Sn.", "The strongest bonds, judged by their lengths, form layers, and the shortest contact between those is Br–Br at 3.79 Å.", "No moments survive from a start with parallel spins.", "The band gap is indirect, from the zone-boundary point k = (0, 0, 0.5) to Γ. The least direct gap lies at the zone-boundary point k = (1, 0, 0). Here k is in the reciprocal axes of the conventional cell."]}, "run_times": {"relaxation_and_ground_state": ["r²SCAN+rVV10 single point, 2 runs (6 atoms): 7 s (36 k-points) and 8 s (48 k-points, spin-polarised) on 4 vCPUs (Intel Xeon).", "r²SCAN+rVV10 relaxation, 2 runs (6 atoms): 13 s (48 k-points, 7 steps) and 16 s (225 k-points, 2 steps) on 4 vCPUs (Intel Xeon).", "r²SCAN+rVV10 single point with band energies, 2 runs (6 atoms, 48 k-points): 4 s (bands at 15 k-points) and 42 s (bands at 105 k-points) on 4 vCPUs.", "r²SCAN+rVV10+SOC single point with band energies (6 atoms, 36 k-points, bands at 11 k-points): 22 s on 4 vCPUs (Intel Xeon Platinum 8375C).", "Together these used 7.5 vCPU-minutes."]}}